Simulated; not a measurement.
{"pair": "Li–Ga", "atomic_numbers": [3, 31], "series": ["Short-range repulsion between Li and another atom", "Short-range repulsion between Ga and another atom"], "about": "The energy of two neutral atoms as they're pushed together, over that of the separate atoms in the same method. It sets how an ion scatters and slows in plasma etching, sputtering and implantation. Each value is that of the lowest electronic state found with the nuclei at rest. A real collision can be too fast to stay in that state, and can eject electrons, and in a solid the neighbours change the last few eV.", "method": "All-electron calculations in PySCF, spin-unrestricted, with scalar relativity (spin-free X2C), Gaussian nuclei, density fitting and no spin–orbit coupling. The basis is Dyall's uncontracted all-electron triple-zeta one, to which we added even-tempered diffuse functions, and d and f functions in its gaps. It has no counterpoise correction. Of the functionals, r²SCAN is the main one, and only ωB97M-V has a term for dispersion.", "search": "At each distance r²SCAN searched the spins and the numbers of filled σ, π, δ and φ orbitals, in the like double-zeta basis, with real orbitals and the symmetry C2v. It moved one electron at a time, tried the neighbouring distances' configurations and orbitals, and tried opposite spins on the two atoms. The other methods ranked up to twelve of its configurations within 2 eV of its lowest, in that basis. Its own lowest few and each of theirs were then run in the triple-zeta basis, where each method gives its lowest. They all start from r²SCAN's orbitals, so they can miss a state that it puts higher or lacks, as where Hartree–Fock would part the two spins further, or slide into another of the same symmetry. No solution's stability was tested, so one may be a saddle point, and too high. For each free atom, up to eight within 2 eV were run in every method. A d-block atom was also run from every high-spin filling of its s and d orbitals, and of their hybrids. Under about 100 eV, Hartree–Fock then made a like search of its own for the pair, and gives the lower of its two results. MP2 and CCSD(T) weren't run on that search's states.", "correlated_methods": "CCSD(T) is unrestricted MP2 in the triple-zeta basis, plus the difference between CCSD(T) and MP2 in the double-zeta one, without its highest empty orbitals. For the pair it's the lowest over the configurations that are lowest in r²SCAN, ωB97M-V or MP2. A run with an amplitude over 0.6 has broken down, and isn't counted, for the pair or for an atom. CCSD(T) also needs the same Hartree–Fock determinant in both bases. So under 100 eV it isn't given where a jump in the difference between their MP2 correlation energies suggests otherwise, as at about 0.2% of points. MP2 and CCSD(T) correlate all 34 electrons.", "formulas": "ZBL, Kr–C and Molière aren't calculations of this pair. They're the general screened Coulomb formulas that simulators of sputtering and implantation use, with the last two on Firsov's screening length, as in SDTrimSP's manual (Mutzke et al., report IPP 2019-02).", "numerical_checks": "A sample of 89 pairs was searched again, about twice as widely. Atoms with open d shells are the hardest to search, and there is one such atom in 39 of those pairs, and two in 14. Of the sample's 1845 distances, the second search was over 0.05 eV lower at 5 (at worst by 0.08 eV, for Mg–La at 2.2 Å, or 4% of its energy of 2.11 eV), and the first at 4 (at worst by 0.12 eV, for Br–Zr at 2 Å, or 7.1% of its energy of -1.67 eV). At 24 test geometries of 12 pairs, a much finer grid, exact integrals on the same density, and dropping fewer nearly dependent functions each moved r²SCAN's repulsion by at most 0.004 eV, and at most 0.7%.", "lab_check": "This sort of pair hasn't been checked against measurements, which we have only for pairs of noble gases. Pairs of noble gases missed our check against 26 curves of 14 pairs, which were fitted to the scattering of fast beams between 1954 and 1974, and mostly come from one review (Leonas, Sov. Phys. Usp. 15, 266 (1973)). At the middles of those curves, from 0.4 to 78 eV, r²SCAN's closest approach is off by a mean 5.4% (the mark was 5%, the signed mean is +3.7% and the worst 13%), CCSD(T)'s by 5.4% and the ZBL formula's by 9.7%. In its changes between pairs, of a mean 0.61 Å, r²SCAN is off by 21% (the mark was a third), with the right sign in 219 of the 222 over 0.1 Å.", "free_atoms_in_r²SCAN": {"Li": {"spin": 1, "highest_filled_level_eV": -3.26}, "Ga": {"spin": 1, "highest_filled_level_eV": -3.18}}, "energies_eV": [{"distance_Å": 0.07, "r²SCAN": 11313.7, "LDA": 11312.8, "PBE0": 11313.6, "ωB97M-V": 11314.6, "Hartree–Fock": 11314.3, "MP2": 11313.8, "CCSD(T)": 11313.2, "ZBL": 11452.6, "Kr–C": 11642.3, "Molière": 11081.1}, {"distance_Å": 0.1, "r²SCAN": 6625.2, "LDA": 6623.4, "PBE0": 6624.9, "ωB97M-V": 6625.8, "Hartree–Fock": 6625.7, "MP2": 6625.3, "CCSD(T)": 6624.6, "ZBL": 6712.3, "Kr–C": 6811.9, "Molière": 6503.6}, {"distance_Å": 0.125, "r²SCAN": 4621.0, "LDA": 4618.8, "PBE0": 4620.7, "ωB97M-V": 4621.6, "Hartree–Fock": 4621.6, "MP2": 4621.3, "CCSD(T)": 4620.6, "ZBL": 4683.2, "Kr–C": 4749.4, "Molière": 4543.3}, {"distance_Å": 0.15, "r²SCAN": 3366.0, "LDA": 3363.9, "PBE0": 3365.8, "ωB97M-V": 3366.6, "Hartree–Fock": 3366.4, "MP2": 3366.3, "CCSD(T)": 3365.5, "ZBL": 3429.0, "Kr–C": 3480.5, "Molière": 3334.2}, {"distance_Å": 0.2, "r²SCAN": 1924.1, "LDA": 1922.7, "PBE0": 1924.1, "ωB97M-V": 1924.6, "Hartree–Fock": 1923.7, "MP2": 1924.2, "CCSD(T)": 1923.3, "ZBL": 2017.9, "Kr–C": 2061.8, "Molière": 1983.2}, {"distance_Å": 0.25, "r²SCAN": 1180.9, "LDA": 1179.9, "PBE0": 1181.0, "ωB97M-V": 1181.3, "Hartree–Fock": 1180.2, "MP2": 1180.9, "CCSD(T)": 1180.0, "ZBL": 1287.1, "Kr–C": 1330.1, "Molière": 1291.2}, {"distance_Å": 0.3, "r²SCAN": 770.6, "LDA": 769.6, "PBE0": 770.7, "ωB97M-V": 771.1, "Hartree–Fock": 770.0, "MP2": 770.7, "CCSD(T)": 769.9, "ZBL": 866.1, "Kr–C": 906.9, "Molière": 894.5}, {"distance_Å": 0.35, "r²SCAN": 530.9, "LDA": 529.7, "PBE0": 531.1, "ωB97M-V": 531.5, "Hartree–Fock": 530.9, "MP2": 531.2, "CCSD(T)": 530.5, "ZBL": 606.0, "Kr–C": 642.9, "Molière": 648.3}, {"distance_Å": 0.4, "r²SCAN": 382.6, "LDA": 381.2, "PBE0": 382.8, "ωB97M-V": 383.3, "Hartree–Fock": 383.3, "MP2": 383.2, "CCSD(T)": 382.6, "ZBL": 437.1, "Kr–C": 469.1, "Molière": 485.9}, {"distance_Å": 0.45, "r²SCAN": 284.7, "LDA": 283.1, "PBE0": 285.1, "ωB97M-V": 285.5, "Hartree–Fock": 286.3, "MP2": 285.5, "CCSD(T)": 285.2, "ZBL": 323.1, "Kr–C": 350.2, "Molière": 373.6}, {"distance_Å": 0.5, "r²SCAN": 215.8, "LDA": 214.1, "PBE0": 216.3, "ωB97M-V": 216.7, "Hartree–Fock": 218.2, "MP2": 216.7, "CCSD(T)": 216.6, "ZBL": 243.7, "Kr–C": 266.2, "Molière": 292.9}, {"distance_Å": 0.6, "r²SCAN": 126.5, "LDA": 124.9, "PBE0": 127.0, "ωB97M-V": 127.2, "Hartree–Fock": 129.1, "MP2": 127.1, "CCSD(T)": 127.3, "ZBL": 145.7, "Kr–C": 160.8, "Molière": 187.8}, {"distance_Å": 0.7, "r²SCAN": 75.43, "LDA": 74.15, "PBE0": 75.86, "ωB97M-V": 75.96, "Hartree–Fock": 77.38, "MP2": 75.87, "CCSD(T)": 75.96, "ZBL": 91.56, "Kr–C": 101.8, "Molière": 125.2}, {"distance_Å": 0.8, "r²SCAN": 46.35, "LDA": 45.33, "PBE0": 46.73, "ωB97M-V": 46.79, "Hartree–Fock": 47.86, "MP2": 46.75, "CCSD(T)": 46.76, "ZBL": 59.78, "Kr–C": 66.82, "Molière": 85.65}, {"distance_Å": 0.9, "r²SCAN": 29.61, "LDA": 28.78, "PBE0": 29.96, "ωB97M-V": 30.0, "Hartree–Fock": 30.88, "MP2": 30.01, "CCSD(T)": 29.98, "ZBL": 40.19, "Kr–C": 45.15, "Molière": 59.68}, {"distance_Å": 1.0, "r²SCAN": 19.65, "LDA": 18.95, "PBE0": 19.97, "ωB97M-V": 19.99, "Hartree–Fock": 20.79, "MP2": 20.06, "CCSD(T)": 20.0, "ZBL": 27.66, "Kr–C": 31.23, "Molière": 42.16}, {"distance_Å": 1.1, "r²SCAN": 13.43, "LDA": 12.82, "PBE0": 13.72, "ωB97M-V": 13.73, "Hartree–Fock": 14.5, "MP2": 13.84, "CCSD(T)": 13.77, "ZBL": 19.4, "Kr–C": 22.02, "Molière": 30.1}, {"distance_Å": 1.2, "r²SCAN": 9.328, "LDA": 8.791, "PBE0": 9.592, "ωB97M-V": 9.601, "Hartree–Fock": 10.36, "MP2": 9.733, "CCSD(T)": 9.67, "ZBL": 13.84, "Kr–C": 15.76, "Molière": 21.68}, {"distance_Å": 1.3, "r²SCAN": 6.502, "LDA": 6.017, "PBE0": 6.736, "ωB97M-V": 6.743, "Hartree–Fock": 7.51, "MP2": 6.881, "CCSD(T)": 6.827, "ZBL": 10.0, "Kr–C": 11.43, "Molière": 15.72}, {"distance_Å": 1.4, "r²SCAN": 4.491, "LDA": 4.047, "PBE0": 4.697, "ωB97M-V": 4.702, "Hartree–Fock": 5.468, "MP2": 4.833, "CCSD(T)": 4.79, "ZBL": 7.326, "Kr–C": 8.37, "Molière": 11.47}, {"distance_Å": 1.5, "r²SCAN": 3.036, "LDA": 2.629, "PBE0": 3.218, "ωB97M-V": 3.222, "Hartree–Fock": 3.975, "MP2": 3.339, "CCSD(T)": 3.308, "ZBL": 5.427, "Kr–C": 6.183, "Molière": 8.416}, {"distance_Å": 1.6, "r²SCAN": 1.981, "LDA": 1.611, "PBE0": 2.145, "ωB97M-V": 2.148, "Hartree–Fock": 2.877, "MP2": 2.25, "CCSD(T)": 2.228, "ZBL": 4.062, "Kr–C": 4.599, "Molière": 6.2}, {"distance_Å": 1.8, "r²SCAN": 0.689, "LDA": 0.387, "PBE0": 0.83, "ωB97M-V": 0.833, "Hartree–Fock": 1.495, "MP2": 0.912, "CCSD(T)": 0.899, "ZBL": 2.343, "Kr–C": 2.588, "Molière": 3.404}, {"distance_Å": 2.0, "r²SCAN": -0.142, "LDA": -0.341, "PBE0": 0.001, "ωB97M-V": 0.065, "Hartree–Fock": 0.591, "MP2": 0.092, "CCSD(T)": 0.076, "ZBL": 1.399, "Kr–C": 1.482, "Molière": 1.892}, {"distance_Å": 2.2, "r²SCAN": -0.65, "LDA": -0.799, "PBE0": -0.507, "ωB97M-V": -0.429, "Hartree–Fock": 0.016, "MP2": -0.409, "CCSD(T)": -0.434, "ZBL": 0.861, "Kr–C": 0.859, "Molière": 1.062}], "closest_approach": {"about": "The turning point of a head-on collision with that energy in the centre-of-mass frame, by interpolating each method's energies.", "values": [{"energy_eV": 1, "distance_Å": {"r²SCAN": 1.742, "LDA": 1.685, "PBE0": 1.768, "ωB97M-V": 1.768, "Hartree–Fock": 1.903, "MP2": 1.783, "CCSD(T)": 1.781, "ZBL": 2.137, "Kr–C": 2.144, "Molière": 2.221}, "formulas'_errors_in_%_of_r²SCAN's_distance": {"ZBL": 22.7, "Kr–C": 23.0, "Molière": 27.5}, "of_the_methods_but_Hartree–Fock": {"spread_in_%_of_r²SCAN's_distance": 5.6, "against_ZBL": "all stop the atoms closer together"}}, {"energy_eV": 3, "distance_Å": {"r²SCAN": 1.503, "LDA": 1.47, "PBE0": 1.518, "ωB97M-V": 1.518, "Hartree–Fock": 1.587, "MP2": 1.528, "CCSD(T)": 1.525, "ZBL": 1.709, "Kr–C": 1.748, "Molière": 1.843}, "formulas'_errors_in_%_of_r²SCAN's_distance": {"ZBL": 13.7, "Kr–C": 16.3, "Molière": 22.6}, "of_the_methods_but_Hartree–Fock": {"spread_in_%_of_r²SCAN's_distance": 3.8, "against_ZBL": "all stop the atoms closer together"}}, {"energy_eV": 10, "distance_Å": {"r²SCAN": 1.181, "LDA": 1.166, "PBE0": 1.188, "ωB97M-V": 1.189, "Hartree–Fock": 1.211, "MP2": 1.192, "CCSD(T)": 1.19, "ZBL": 1.3, "Kr–C": 1.342, "Molière": 1.444}, "formulas'_errors_in_%_of_r²SCAN's_distance": {"ZBL": 10.1, "Kr–C": 13.7, "Molière": 22.3}, "of_the_methods_but_Hartree–Fock": {"spread_in_%_of_r²SCAN's_distance": 2.2, "against_ZBL": "all stop the atoms closer together"}}, {"energy_eV": 30, "distance_Å": {"r²SCAN": 0.897, "LDA": 0.89, "PBE0": 0.9, "ωB97M-V": 0.9, "Hartree–Fock": 0.907, "MP2": 0.9, "CCSD(T)": 0.9, "ZBL": 0.978, "Kr–C": 1.011, "Molière": 1.101}, "formulas'_errors_in_%_of_r²SCAN's_distance": {"ZBL": 9.0, "Kr–C": 12.7, "Molière": 22.8}, "of_the_methods_but_Hartree–Fock": {"spread_in_%_of_r²SCAN's_distance": 1.1, "against_ZBL": "all stop the atoms closer together"}}, {"energy_eV": 100, "distance_Å": {"r²SCAN": 0.645, "LDA": 0.642, "PBE0": 0.646, "ωB97M-V": 0.646, "Hartree–Fock": 0.649, "MP2": 0.646, "CCSD(T)": 0.646, "ZBL": 0.68, "Kr–C": 0.704, "Molière": 0.759}, "formulas'_errors_in_%_of_r²SCAN's_distance": {"ZBL": 5.5, "Kr–C": 9.2, "Molière": 17.6}, "of_the_methods_but_Hartree–Fock": {"spread_in_%_of_r²SCAN's_distance": 0.6, "against_ZBL": "all stop the atoms closer together"}}, {"energy_eV": 300, "distance_Å": {"r²SCAN": 0.4409, "LDA": 0.44, "PBE0": 0.4411, "ωB97M-V": 0.4414, "Hartree–Fock": 0.4417, "MP2": 0.4413, "CCSD(T)": 0.4411, "ZBL": 0.4628, "Kr–C": 0.4778, "Molière": 0.4949}, "formulas'_errors_in_%_of_r²SCAN's_distance": {"ZBL": 5.0, "Kr–C": 8.4, "Molière": 12.3}, "of_the_methods_but_Hartree–Fock": {"spread_in_%_of_r²SCAN's_distance": 0.3, "against_ZBL": "all stop the atoms closer together"}}, {"energy_eV": 1000, "distance_Å": {"r²SCAN": 0.2687, "LDA": 0.2686, "PBE0": 0.2687, "ωB97M-V": 0.2688, "Hartree–Fock": 0.2686, "MP2": 0.2687, "CCSD(T)": 0.2686, "ZBL": 0.2812, "Kr–C": 0.2867, "Molière": 0.2841}, "formulas'_errors_in_%_of_r²SCAN's_distance": {"ZBL": 4.6, "Kr–C": 6.7, "Molière": 5.7}, "of_the_methods_but_Hartree–Fock": {"spread_in_%_of_r²SCAN's_distance": 0.1, "against_ZBL": "all stop the atoms closer together"}}, {"energy_eV": 3000, "distance_Å": {"r²SCAN": 0.1596, "LDA": 0.1596, "PBE0": 0.1596, "ωB97M-V": 0.1596, "Hartree–Fock": 0.1596, "MP2": 0.1596, "CCSD(T)": 0.1596, "ZBL": 0.1617, "Kr–C": 0.1632, "Molière": 0.1593}, "formulas'_errors_in_%_of_r²SCAN's_distance": {"ZBL": 1.3, "Kr–C": 2.2, "Molière": -0.2}, "of_the_methods_but_Hartree–Fock": {"spread_in_%_of_r²SCAN's_distance": 0.0, "against_ZBL": "all stop the atoms closer together"}}]}, "momentum_transfer_cross_section": {"about": "The classical scattering integral of 1 − cos θ over the impact area, at that energy in the centre-of-mass frame, by our own quadrature. A calculated curve counts only where it's positive, so the pair's attraction is left out. The nuclear stopping is the energy that the moving atom loses to one at rest, integrated over the impact area, and so is that area times half its loss in a head-on collision. It's for the elements' mean masses, and leaves out electronic stopping.", "values": [{"energy_eV": 100, "area_Å²": {"r²SCAN": 1.62, "LDA": 1.61, "PBE0": 1.63, "ωB97M-V": 1.63, "Hartree–Fock": 1.64, "MP2": 1.63, "CCSD(T)": 1.63, "ZBL": 1.85, "Kr–C": 1.99, "Molière": 2.34}, "formulas'_errors_in_%_of_r²SCAN's_area": {"ZBL": 14.1, "Kr–C": 22.3, "Molière": 44.4}, "nuclear_stopping": {"Li on Ga": {"energy_in_the_laboratory_eV": 110, "eV_Å²": {"r²SCAN": 29.4, "ZBL": 33.5}}, "Ga on Li": {"energy_in_the_laboratory_eV": 1105, "eV_Å²": {"r²SCAN": 295.0, "ZBL": 337.0}}}}, {"energy_eV": 300, "area_Å²": {"r²SCAN": 0.821, "LDA": 0.817, "PBE0": 0.823, "ωB97M-V": 0.824, "Hartree–Fock": 0.828, "MP2": 0.823, "CCSD(T)": 0.823, "ZBL": 0.901, "Kr–C": 0.964, "Molière": 1.08}, "formulas'_errors_in_%_of_r²SCAN's_area": {"ZBL": 9.6, "Kr–C": 17.3, "Molière": 31.5}, "nuclear_stopping": {"Li on Ga": {"energy_in_the_laboratory_eV": 330, "eV_Å²": {"r²SCAN": 44.6, "ZBL": 48.9}}, "Ga on Li": {"energy_in_the_laboratory_eV": 3314, "eV_Å²": {"r²SCAN": 448.0, "ZBL": 491.0}}}}, {"energy_eV": 1000, "area_Å²": {"r²SCAN": 0.324, "LDA": 0.324, "PBE0": 0.324, "ωB97M-V": 0.325, "Hartree–Fock": 0.324, "MP2": 0.324, "CCSD(T)": 0.324, "ZBL": 0.359, "Kr–C": 0.378, "Molière": 0.387}, "formulas'_errors_in_%_of_r²SCAN's_area": {"ZBL": 10.6, "Kr–C": 16.5, "Molière": 19.3}, "nuclear_stopping": {"Li on Ga": {"energy_in_the_laboratory_eV": 1100, "eV_Å²": {"r²SCAN": 58.7, "ZBL": 64.9}}, "Ga on Li": {"energy_in_the_laboratory_eV": 11047, "eV_Å²": {"r²SCAN": 590.0, "ZBL": 652.0}}}}, {"energy_eV": 3000, "area_Å²": {"r²SCAN": 0.124, "LDA": 0.124, "PBE0": 0.124, "ωB97M-V": 0.124, "Hartree–Fock": 0.124, "MP2": 0.124, "CCSD(T)": 0.124, "ZBL": 0.132, "Kr–C": 0.136, "Molière": 0.132}, "formulas'_errors_in_%_of_r²SCAN's_area": {"ZBL": 6.2, "Kr–C": 9.3, "Molière": 6.1}, "nuclear_stopping": {"Li on Ga": {"energy_in_the_laboratory_eV": 3299, "eV_Å²": {"r²SCAN": 67.5, "ZBL": 71.7}}, "Ga on Li": {"energy_in_the_laboratory_eV": 33140, "eV_Å²": {"r²SCAN": 678.0, "ZBL": 720.0}}}}]}, "electronic_states": {"about": "In r²SCAN. The screening is the energy as a share of the bare nuclei's repulsion. The spin is the excess of electrons with one spin over those with the other, or 2S. Where S² is well over S(S + 1), the determinant mixes several spin states, and its spin needn't be the true ground state's. Other methods' spins are given where their lowest configuration's differs. A dipole is positive if the second atom's end is. The next configuration's energy is over the lowest's, and is given only where one that was run lies within 1 eV. It has to differ in its numbers of σ, π, δ or φ electrons, or of doubly filled orbitals.", "values": [{"distance_Å": 0.07, "screening": 0.591, "electrons": "16 σ, 14 π, 4 δ", "spin": 2, "S²": 2.01, "highest_filled_level_eV": -6.51, "dipole_D": -1.09, "next_configuration_eV": 0.94, "starts_tried": 9}, {"distance_Å": 0.1, "screening": 0.495, "electrons": "16 σ, 14 π, 4 δ", "spin": 2, "S²": 2.01, "highest_filled_level_eV": -6.38, "dipole_D": -0.95, "next_configuration_eV": 0.86, "starts_tried": 10}, {"distance_Å": 0.125, "screening": 0.431, "electrons": "16 σ, 14 π, 4 δ", "spin": 2, "S²": 2.01, "highest_filled_level_eV": -6.4, "dipole_D": -0.81, "next_configuration_eV": 0.99, "starts_tried": 10}, {"distance_Å": 0.15, "screening": 0.377, "electrons": "16 σ, 14 π, 4 δ", "spin": 2, "S²": 2.01, "highest_filled_level_eV": -6.49, "dipole_D": -0.76, "starts_tried": 10}, {"distance_Å": 0.2, "screening": 0.287, "electrons": "16 σ, 14 π, 4 δ", "spin": 2, "S²": 2.01, "highest_filled_level_eV": -6.66, "dipole_D": -0.9, "starts_tried": 10}, {"distance_Å": 0.25, "screening": 0.22, "electrons": "16 σ, 14 π, 4 δ", "spin": 2, "S²": 2.01, "highest_filled_level_eV": -6.7, "dipole_D": -1.14, "starts_tried": 10}, {"distance_Å": 0.3, "screening": 0.173, "electrons": "16 σ, 14 π, 4 δ", "spin": 2, "S²": 2.01, "highest_filled_level_eV": -6.66, "dipole_D": -1.38, "starts_tried": 10}, {"distance_Å": 0.35, "screening": 0.139, "electrons": "16 σ, 14 π, 4 δ", "spin": 2, "S²": 2.01, "highest_filled_level_eV": -6.6, "dipole_D": -1.62, "starts_tried": 10}, {"distance_Å": 0.4, "screening": 0.114, "electrons": "16 σ, 14 π, 4 δ", "spin": 2, "S²": 2.01, "highest_filled_level_eV": -6.55, "dipole_D": -1.9, "starts_tried": 10}, {"distance_Å": 0.45, "screening": 0.0957, "electrons": "16 σ, 14 π, 4 δ", "spin": 2, "S²": 2.01, "highest_filled_level_eV": -6.51, "dipole_D": -2.22, "starts_tried": 10}, {"distance_Å": 0.5, "screening": 0.0806, "electrons": "16 σ, 14 π, 4 δ", "spin": 2, "S²": 2.01, "highest_filled_level_eV": -6.3, "dipole_D": -2.54, "starts_tried": 10}, {"distance_Å": 0.6, "screening": 0.0567, "electrons": "16 σ, 14 π, 4 δ", "spin": 2, "S²": 2.01, "highest_filled_level_eV": -5.86, "dipole_D": -2.84, "starts_tried": 10}, {"distance_Å": 0.7, "screening": 0.0394, "electrons": "16 σ, 14 π, 4 δ", "spin": 2, "S²": 2.02, "highest_filled_level_eV": -5.53, "dipole_D": -2.65, "starts_tried": 11}, {"distance_Å": 0.8, "screening": 0.0277, "electrons": "16 σ, 14 π, 4 δ", "spin": 2, "S²": 2.02, "highest_filled_level_eV": -5.29, "dipole_D": -2.44, "starts_tried": 10}, {"distance_Å": 0.9, "screening": 0.0199, "electrons": "16 σ, 14 π, 4 δ", "spin": 2, "S²": 2.02, "highest_filled_level_eV": -5.09, "dipole_D": -2.31, "starts_tried": 10}, {"distance_Å": 1.0, "screening": 0.0147, "electrons": "16 σ, 14 π, 4 δ", "spin": 2, "S²": 2.02, "highest_filled_level_eV": -4.89, "dipole_D": -2.24, "starts_tried": 10}, {"distance_Å": 1.1, "screening": 0.011, "electrons": "16 σ, 14 π, 4 δ", "spin": 2, "S²": 2.02, "highest_filled_level_eV": -4.68, "dipole_D": -2.18, "starts_tried": 10}, {"distance_Å": 1.2, "screening": 0.00836, "electrons": "16 σ, 14 π, 4 δ", "spin": 2, "S²": 2.02, "highest_filled_level_eV": -4.47, "dipole_D": -2.14, "starts_tried": 10}, {"distance_Å": 1.3, "screening": 0.00631, "electrons": "16 σ, 14 π, 4 δ", "spin": 2, "S²": 2.02, "highest_filled_level_eV": -4.27, "dipole_D": -2.12, "starts_tried": 10}, {"distance_Å": 1.4, "screening": 0.00469, "electrons": "16 σ, 14 π, 4 δ", "spin": 2, "S²": 2.02, "highest_filled_level_eV": -4.1, "dipole_D": -2.15, "starts_tried": 10}, {"distance_Å": 1.5, "screening": 0.0034, "electrons": "16 σ, 14 π, 4 δ", "spin": 2, "S²": 2.02, "highest_filled_level_eV": -3.94, "dipole_D": -2.23, "next_configuration_eV": 0.99, "starts_tried": 10}, {"distance_Å": 1.6, "screening": 0.00237, "electrons": "16 σ, 14 π, 4 δ", "spin": 2, "S²": 2.01, "highest_filled_level_eV": -3.81, "dipole_D": -2.37, "next_configuration_eV": 0.7, "starts_tried": 10}, {"distance_Å": 1.8, "screening": 0.000926, "electrons": "16 σ, 14 π, 4 δ", "spin": 2, "S²": 2.01, "highest_filled_level_eV": -3.58, "dipole_D": -2.76, "next_configuration_eV": 0.18, "starts_tried": 11}, {"distance_Å": 2.0, "screening": -0.000212, "electrons": "17 σ, 13 π, 4 δ", "spin": 2, "S²": 2.01, "highest_filled_level_eV": -3.41, "dipole_D": -3.63, "next_configuration_eV": 0.23, "starts_tried": 13}, {"distance_Å": 2.2, "screening": -0.00107, "electrons": "17 σ, 13 π, 4 δ", "spin": 2, "S²": 2.01, "highest_filled_level_eV": -3.21, "dipole_D": -3.94, "next_configuration_eV": 0.52, "starts_tried": 13}]}, "convergence_with_the_basis": [{"distance_Å": 0.15, "r²SCAN_eV": {"double_zeta": 3375.4, "triple_zeta": 3366.0, "quadruple_zeta": 3364.8}, "triple_over_quadruple_in_%": 0.0}, {"distance_Å": 0.45, "r²SCAN_eV": {"double_zeta": 286.5, "triple_zeta": 284.7, "quadruple_zeta": 284.5}, "triple_over_quadruple_in_%": 0.1}, {"distance_Å": 0.9, "r²SCAN_eV": {"double_zeta": 29.8, "triple_zeta": 29.61, "quadruple_zeta": 29.57}, "triple_over_quadruple_in_%": 0.1}, {"distance_Å": 1.5, "r²SCAN_eV": {"double_zeta": 3.093, "triple_zeta": 3.036, "quadruple_zeta": 3.025}, "triple_over_quadruple_in_%": 0.4}], "against_VASP": {"about": "How close VASP's PAW files can come. These are other runs than those above: r²SCAN without spin and with Fermi smearing of 0.3 eV, for the pair and its atoms, so that both codes treat spin and occupations alike. The values are free energies. VASP had its PBE-made files, a cubic box of 11 Å and the stated cutoff. Its error is against PySCF with all electrons, and includes those of its frozen cores, its overlapping spheres, its cutoff and its box, and that of PySCF's basis. The box's reached 3.5% in tests with Cs, at 3 eV. VASP's error is given as a percentage only where the all-electron repulsion is over 3 eV. A null is a run that didn't converge or finish, as VASP's may not where its spheres overlap far.", "values": [{"distance_Å": 0.5, "all_electrons_eV": 216.7, "VASP_eV": {"Li and Ga at 400 eV": 53.79, "Li_sv and Ga_d at 500 eV": 213.1, "Li_AE_GW and Ga_sv_GW at 900 eV": 355.0}, "error_in_%": {"Li and Ga at 400 eV": -75.2, "Li_sv and Ga_d at 500 eV": -1.6, "Li_AE_GW and Ga_sv_GW at 900 eV": 63.8}}, {"distance_Å": 0.6, "all_electrons_eV": 127.3, "VASP_eV": {"Li and Ga at 400 eV": 39.65, "Li_sv and Ga_d at 500 eV": 98.67, "Li_AE_GW and Ga_sv_GW at 900 eV": 186.2}, "error_in_%": {"Li and Ga at 400 eV": -68.8, "Li_sv and Ga_d at 500 eV": -22.5, "Li_AE_GW and Ga_sv_GW at 900 eV": 46.3}}, {"distance_Å": 0.7, "all_electrons_eV": 76.11, "VASP_eV": {"Li and Ga at 400 eV": 29.99, "Li_sv and Ga_d at 500 eV": 31.57, "Li_AE_GW and Ga_sv_GW at 900 eV": 99.59}, "error_in_%": {"Li and Ga at 400 eV": -60.6, "Li_sv and Ga_d at 500 eV": -58.5, "Li_AE_GW and Ga_sv_GW at 900 eV": 30.9}}, {"distance_Å": 0.8, "all_electrons_eV": 46.98, "VASP_eV": {"Li and Ga at 400 eV": 23.12, "Li_sv and Ga_d at 500 eV": -1.745, "Li_AE_GW and Ga_sv_GW at 900 eV": 55.55}, "error_in_%": {"Li and Ga at 400 eV": -50.8, "Li_sv and Ga_d at 500 eV": -103.7, "Li_AE_GW and Ga_sv_GW at 900 eV": 18.3}}, {"distance_Å": 0.9, "all_electrons_eV": 30.22, "VASP_eV": {"Li and Ga at 400 eV": 18.03, "Li_sv and Ga_d at 500 eV": -6.747, "Li_AE_GW and Ga_sv_GW at 900 eV": 33.18}, "error_in_%": {"Li and Ga at 400 eV": -40.3, "Li_sv and Ga_d at 500 eV": -122.3, "Li_AE_GW and Ga_sv_GW at 900 eV": 9.8}}, {"distance_Å": 1.0, "all_electrons_eV": 20.24, "VASP_eV": {"Li and Ga at 400 eV": 14.1, "Li_sv and Ga_d at 500 eV": 1.43, "Li_AE_GW and Ga_sv_GW at 900 eV": 21.29}, "error_in_%": {"Li and Ga at 400 eV": -30.3, "Li_sv and Ga_d at 500 eV": -92.9, "Li_AE_GW and Ga_sv_GW at 900 eV": 5.2}}, {"distance_Å": 1.1, "all_electrons_eV": 13.99, "VASP_eV": {"Li and Ga at 400 eV": 10.94, "Li_sv and Ga_d at 500 eV": 7.453, "Li_AE_GW and Ga_sv_GW at 900 eV": 14.46}, "error_in_%": {"Li and Ga at 400 eV": -21.8, "Li_sv and Ga_d at 500 eV": -46.7, "Li_AE_GW and Ga_sv_GW at 900 eV": 3.4}}, {"distance_Å": 1.2, "all_electrons_eV": 9.868, "VASP_eV": {"Li and Ga at 400 eV": 8.362, "Li_sv and Ga_d at 500 eV": 8.763, "Li_AE_GW and Ga_sv_GW at 900 eV": 10.14}, "error_in_%": {"Li and Ga at 400 eV": -15.3, "Li_sv and Ga_d at 500 eV": -11.2, "Li_AE_GW and Ga_sv_GW at 900 eV": 2.7}}, {"distance_Å": 1.3, "all_electrons_eV": 7.015, "VASP_eV": {"Li and Ga at 400 eV": 6.262, "Li_sv and Ga_d at 500 eV": 7.275, "Li_AE_GW and Ga_sv_GW at 900 eV": 7.162}, "error_in_%": {"Li and Ga at 400 eV": -10.7, "Li_sv and Ga_d at 500 eV": 3.7, "Li_AE_GW and Ga_sv_GW at 900 eV": 2.1}}, {"distance_Å": 1.4, "all_electrons_eV": 4.974, "VASP_eV": {"Li and Ga at 400 eV": 4.588, "Li_sv and Ga_d at 500 eV": 5.332, "Li_AE_GW and Ga_sv_GW at 900 eV": 5.053}, "error_in_%": {"Li and Ga at 400 eV": -7.8, "Li_sv and Ga_d at 500 eV": 7.2, "Li_AE_GW and Ga_sv_GW at 900 eV": 1.6}}, {"distance_Å": 1.5, "all_electrons_eV": 3.486, "VASP_eV": {"Li and Ga at 400 eV": 3.283, "Li_sv and Ga_d at 500 eV": 3.691, "Li_AE_GW and Ga_sv_GW at 900 eV": 3.53}, "error_in_%": {"Li and Ga at 400 eV": -5.8, "Li_sv and Ga_d at 500 eV": 5.9, "Li_AE_GW and Ga_sv_GW at 900 eV": 1.3}}, {"distance_Å": 1.6, "all_electrons_eV": 2.387, "VASP_eV": {"Li and Ga at 400 eV": 2.283, "Li_sv and Ga_d at 500 eV": 2.483, "Li_AE_GW and Ga_sv_GW at 900 eV": 2.416}}]}, "run_times": ["a free atom's levels in PySCF, in r²SCAN and then Hartree–Fock, to choose its frozen core, 2 runs (1 atoms): 3 s each on 16 vCPUs (AMD EPYC).", "all-electron runs of a free atom in PySCF: a search of its configurations in r²SCAN, and then LDA, PBE0, ωB97M-V, Hartree–Fock, MP2 and CCSD(T), 2 runs (1 atoms): 7 to 53 s each on 16 vCPUs (AMD EPYC).", "all-electron runs of the pair at each distance in PySCF: a search of its configurations in r²SCAN, and then LDA, PBE0, ωB97M-V, Hartree–Fock, MP2 and CCSD(T) (2 atoms): 2,465 s on 16 vCPUs (Intel Xeon).", "a search of the pair's configurations, in all-electron Hartree–Fock in PySCF (2 atoms): 124 s on 16 vCPUs (AMD EPYC).", "all-electron r²SCAN single points without spin in PySCF, of the pair and its atoms (2 atoms): 27 s on 16 vCPUs (AMD EPYC)."]}